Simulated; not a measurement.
{"material": "amorphous SiO₂/largely crystalline HfO₂ with an oxide layer of 75% Th and 25% Ba", "family": "dipole layers between amorphous silica and largely crystalline hafnia", "design": {"dopant": "Th", "codopant": "Ba", "share": 25}, "added_cations_1e14_per_cm2": {"Ba": 1.81, "Th": 5.44}, "method": "Learned potentials made this structure. NEP89 quenched the two films, and PET-MAD relaxed them, and then, with every mass set to 25 u, melted the middle of the stack at 5000 K, held it at 3200 K for 4.5 ps, cooled it to 1400 K in 9 ps and then to 100 K, and relaxed it. r²SCAN at 500 eV (PAW, Γ point, dipole correction) then relaxed it for up to 12 steps, towards 0.12 eV/Å. Atoms tagged 0 stayed where the potentials put them, and those tagged 2 moved as one body. The undoped stacks' and crystalline oxides' values were calculated beforehand in the DFT code, with the same PAW files. A threshold shift is the vacuum step of a blank, which is the same stack with a layer of HfO₂, less this stack's.", "check_against_measurements": "This method missed its check: for six elements, differences between mean shifts were 0.32 V off, where 0.25 was allowed and predicting no change gives 0.44. That supports a large change's direction, and not its size. The other quantities are unchecked. No measured shift was compared for Ba. No measured shift was compared for Th.", "limits": "There is no silicon channel, gate metal or fixed charge, and the layer was put at the interface by hand. The potentials have no explicit long-range electrostatics. PET-MAD's energies favour large dipoles more than r²SCAN's do, so it probably exaggerates differences between layers. The slab's free faces can set its gap. The melt's height is fixed by an assumed volume for each oxide, which the added thickness mostly repeats.", "note": "This is one small glass. Its step scatters from glass to glass by 0.6 to 1.2 V, depending on the layer, so only the mean of many is a prediction. A state's shares are as the DFT code divides it among the atoms, and another division would give other shares.", "zero_of_the_shifts": "The blank only adds HfO₂ to HfO₂, which should shift nothing, yet its vacuum step lies 0.26 ± 0.05 V from that of the stack with no layer, for an unknown cause. So the zero of these shifts is unsure by about that much, and those from the blank were mostly more negative than the measured ones.", "threshold_shift_of_all_cells_V": {"mean": -0.793, "standard_error": 0.072, "cells": 128, "mean_from_the_stack_with_no_layer": -0.529}, "r2SCAN": {"vacuum_step_hafnia_less_silica_eV": -0.374, "slab_gap_eV": 4.187, "highest_filled_state_shares": {"Si": 0.0, "O": 0.94, "Hf": 0.04, "Th": 0.01, "Ba": 0.0}, "lowest_empty_state_shares": {"Si": 0.05, "O": 0.51, "Hf": 0.09, "Th": 0.31, "Ba": 0.04}, "threshold_shift_V": -1.539, "largest_force_left_eV_per_angstrom": 0.109, "dopants": {"Ba": {"effective_coordination_number": 5.58, "oxygen_bond_angstrom": 2.745, "share_of_its_oxygens_on_Si": 0.46, "share_of_its_oxygens_on_Hf": 0.62}, "Th": {"effective_coordination_number": 5.87, "oxygen_bond_angstrom": 2.346, "share_of_its_oxygens_on_Si": 0.29, "share_of_its_oxygens_on_Hf": 0.71}}, "Si_O_Si_bridges": 43, "oxygens_on_one_Si": 10, "O_O_bonds": 0}, "structure_from_the_learned_potentials": {"cell_angstrom": [10.5, 10.5, 30.0], "elements": "Si Si O O O O Si Si O Si Si Si O O Si O O O O O Si Si Si O Si Si O O Si Si O Si O O O O O Si Si O O O O O O O O O O O Si O Si O O O Si O O O Si O O O O O O O O Si Si O O O O O O O O Hf Hf O Hf Hf O O Hf O O Hf Hf O O O Hf O O O O O O O Hf O O Hf Hf Hf Hf O O Hf Hf O O O Hf Hf O O O O O O Hf O O Hf Hf O O O O Hf O O Hf O O O Hf O Hf O O O Th Th O Ba O Th O O O O O Th O Th O O Th Ba O O", "tags": "0101000101110111110101010110000011101111000110111011010110100001100110101222221122222221122112121212111111122221122122211121221212122111112211111111111111111111111111", "positions_angstrom": [[0.085, 1.847, 6.433], [1.12, 8.238, 9.463], [5.733, 1.923, 9.096], [9.563, 10.102, 11.934], [9.48, 2.924, 5.802], [9.494, 8.159, 6.373], [8.336, 3.964, 6.429], [2.301, 8.358, 12.137], [6.788, 7.422, 6.144], [2.565, 3.654, 11.185], [6.726, 1.937, 10.386], [3.524, 10.387, 14.228], [6.843, 3.628, 5.854], [1.402, 7.636, 13.262], [4.792, 7.119, 11.124], [1.357, 4.799, 11.215], [5.614, 7.473, 12.469], [1.548, 9.018, 10.841], [8.656, 5.58, 6.325], [0.134, 0.795, 18.901], [0.212, 9.227, 6.724], [10.178, 4.558, 11.166], [4.4, 2.756, 8.701], [6.386, 3.317, 11.222], [8.275, 7.118, 6.805], [8.598, 8.886, 12.364], [10.438, 7.25, 9.809], [4.267, 8.167, 5.362], [3.259, 9.254, 6.112], [3.869, 7.798, 8.48], [1.657, 8.867, 6.001], [5.261, 3.991, 6.115], [7.356, 1.531, 13.885], [5.217, 5.607, 10.735], [9.318, 7.922, 13.504], [4.216, 2.88, 5.49], [3.256, 7.195, 11.619], [6.514, 0.4, 13.075], [5.613, 6.5, 13.799], [3.461, 3.438, 9.831], [1.594, 2.156, 5.884], [10.28, 0.24, 6.237], [2.362, 7.375, 8.908], [4.843, 8.013, 9.781], [8.172, 1.009, 19.024], [8.092, 7.309, 8.425], [8.224, 1.813, 9.77], [1.905, 2.262, 11.596], [3.824, 3.97, 12.248], [3.715, 9.208, 7.683], [5.357, 4.404, 11.817], [8.19, 8.008, 11.026], [5.203, 6.975, 6.041], [6.642, 6.983, 14.886], [8.313, 3.641, 8.009], [2.923, 9.704, 12.817], [8.845, 7.034, 9.904], [0.012, 2.103, 8.035], [8.979, 5.537, 10.548], [4.516, 6.73, 7.481], [3.172, 1.799, 6.161], [5.078, 5.465, 5.416], [3.427, 1.845, 7.772], [0.667, 7.545, 15.668], [10.171, 3.362, 10.094], [3.462, 0.288, 5.605], [4.916, 3.97, 7.728], [5.083, 0.241, 13.868], [6.37, 0.796, 11.486], [9.313, 2.744, 8.903], [0.221, 8.228, 14.277], [0.502, 9.185, 8.343], [8.702, 5.781, 16.566], [4.375, 4.287, 22.825], [1.898, 2.531, 24.583], [4.707, 6.036, 24.637], [9.957, 2.529, 24.638], [1.898, 6.034, 24.584], [5.519, 0.513, 19.303], [7.425, 4.438, 17.357], [3.264, 9.533, 23.11], [7.147, 9.535, 24.582], [5.852, 7.782, 24.212], [0.601, 4.278, 24.213], [4.375, 0.784, 22.826], [1.847, 7.784, 22.624], [0.6, 7.78, 24.211], [2.921, 9.577, 20.884], [5.689, 2.615, 20.909], [0.603, 0.779, 24.213], [8.515, 9.532, 23.11], [3.542, 4.304, 18.994], [5.571, 8.123, 19.239], [9.627, 0.781, 22.825], [4.374, 2.409, 19.243], [7.097, 7.78, 22.624], [2.794, 0.947, 18.859], [1.898, 9.532, 24.583], [4.618, 1.842, 17.207], [7.149, 6.035, 24.584], [2.171, 5.676, 16.688], [0.51, 2.611, 20.743], [7.028, 4.26, 20.535], [6.052, 5.791, 17.806], [8.321, 2.58, 20.971], [1.551, 7.884, 20.482], [1.839, 4.29, 20.38], [3.264, 6.036, 23.11], [5.85, 0.782, 24.212], [4.706, 9.532, 24.637], [7.145, 2.532, 24.582], [4.33, 6.255, 19.042], [9.365, 9.547, 19.107], [9.958, 6.03, 24.635], [1.847, 4.283, 22.627], [5.808, 9.753, 16.794], [8.514, 2.53, 23.111], [8.514, 6.03, 23.11], [4.704, 2.536, 24.638], [0.312, 9.541, 20.74], [3.021, 2.5, 20.909], [8.847, 2.706, 16.925], [9.625, 4.278, 22.826], [8.563, 4.417, 19.075], [3.264, 2.535, 23.11], [7.097, 0.782, 22.626], [4.315, 7.446, 17.036], [5.849, 4.284, 24.214], [9.685, 2.652, 19.227], [7.095, 4.284, 22.627], [2.852, 7.687, 18.965], [1.847, 0.785, 22.625], [9.626, 7.781, 22.823], [7.07, 7.545, 20.524], [5.748, 5.858, 20.46], [0.669, 6.028, 20.083], [6.941, 1.012, 20.608], [0.72, 3.888, 18.57], [4.376, 7.784, 22.823], [9.957, 9.53, 24.637], [1.567, 0.752, 20.504], [8.201, 5.976, 21.081], [2.888, 7.209, 15.703], [7.935, 9.538, 20.828], [2.647, 1.232, 14.413], [0.406, 9.823, 14.377], [6.861, 1.2, 17.084], [4.026, 9.579, 18.247], [4.091, 6.315, 14.382], [0.767, 0.783, 16.456], [0.369, 8.254, 18.562], [0.686, 0.902, 12.753], [8.281, 7.701, 18.929], [10.296, 2.08, 14.4], [9.63, 4.121, 12.615], [3.059, 6.032, 20.94], [3.221, 9.358, 15.463], [0.148, 6.091, 17.805], [7.281, 9.482, 13.102], [8.545, 3.348, 14.427], [6.354, 3.172, 18.658], [6.012, 4.972, 13.214], [6.987, 7.846, 16.926], [3.954, 3.547, 15.419], [6.624, 3.457, 15.771], [8.536, 9.715, 17.18]]}, "structure_after_r2SCAN": {"cell_angstrom": [10.5, 10.5, 30.0], "elements": "Si Si O O O O Si Si O Si Si Si O O Si O O O O O Si Si Si O Si Si O O Si Si O Si O O O O O Si Si O O O O O O O O O O O Si O Si O O O Si O O O Si O O O O O O O O Si Si O O O O O O O O Hf Hf O Hf Hf O O Hf O O Hf Hf O O O Hf O O O O O O O Hf O O Hf Hf Hf Hf O O Hf Hf O O O Hf Hf O O O O O O Hf O O Hf Hf O O O O Hf O O Hf O O O Hf O Hf O O O Th Th O Ba O Th O O O O O Th O Th O O Th Ba O O", "tags": "0101000101110111110101010110000011101111000110111011010110100001100110101222221122222221122112121212111111122221122122211121221212122111112211111111111111111111111111", "positions_angstrom": [[0.085, 1.847, 6.433], [1.107, 8.212, 9.46], [5.733, 1.923, 9.096], [9.582, 10.151, 11.824], [9.48, 2.924, 5.802], [9.494, 8.159, 6.373], [8.336, 3.964, 6.429], [2.397, 8.287, 12.116], [6.788, 7.422, 6.144], [2.59, 3.717, 11.13], [6.749, 1.91, 10.368], [3.618, 10.354, 14.144], [6.843, 3.628, 5.854], [1.583, 7.595, 13.333], [4.85, 7.103, 11.039], [1.386, 4.857, 11.124], [5.684, 7.505, 12.348], [1.521, 8.929, 10.882], [8.656, 5.58, 6.325], [0.172, 0.73, 18.675], [0.212, 9.227, 6.724], [10.209, 4.612, 11.123], [4.4, 2.756, 8.701], [6.42, 3.297, 11.179], [8.275, 7.118, 6.805], [8.684, 8.904, 12.284], [10.445, 7.186, 9.724], [4.267, 8.167, 5.362], [3.259, 9.254, 6.112], [3.869, 7.798, 8.48], [1.657, 8.867, 6.001], [5.261, 3.991, 6.115], [7.462, 1.448, 13.938], [5.287, 5.604, 10.619], [9.47, 7.898, 13.338], [4.216, 2.88, 5.49], [3.307, 7.122, 11.532], [6.626, 0.365, 13.073], [5.693, 6.508, 13.658], [3.476, 3.51, 9.775], [1.594, 2.156, 5.884], [10.28, 0.24, 6.237], [2.362, 7.375, 8.908], [4.871, 8.047, 9.736], [8.2, 0.967, 18.755], [8.092, 7.309, 8.425], [8.239, 1.787, 9.737], [1.946, 2.317, 11.495], [3.868, 4.015, 12.173], [3.715, 9.208, 7.683], [5.406, 4.416, 11.724], [8.235, 8.034, 10.966], [5.203, 6.975, 6.041], [6.762, 6.975, 14.7], [8.313, 3.641, 8.009], [3.082, 9.63, 12.717], [8.849, 7.019, 9.874], [0.012, 2.103, 8.035], [8.958, 5.527, 10.498], [4.516, 6.73, 7.481], [3.172, 1.799, 6.161], [5.078, 5.465, 5.416], [3.427, 1.845, 7.772], [0.64, 7.556, 15.632], [10.157, 3.374, 10.094], [3.462, 0.288, 5.605], [4.916, 3.97, 7.728], [5.19, 0.182, 13.845], [6.449, 0.78, 11.492], [9.313, 2.744, 8.903], [0.297, 8.218, 14.219], [0.502, 9.185, 8.343], [8.788, 5.61, 16.277], [4.449, 4.224, 22.578], [1.972, 2.469, 24.336], [4.781, 5.974, 24.39], [10.031, 2.466, 24.39], [1.973, 5.971, 24.336], [5.536, 0.462, 19.107], [7.441, 4.392, 17.172], [3.338, 9.471, 22.863], [7.221, 9.472, 24.334], [5.926, 7.72, 23.964], [0.675, 4.216, 23.965], [4.449, 0.722, 22.579], [1.921, 7.721, 22.377], [0.674, 7.717, 23.964], [2.977, 9.515, 20.615], [5.758, 2.56, 20.688], [0.677, 0.717, 23.966], [8.589, 9.47, 22.863], [3.604, 4.244, 18.724], [5.621, 8.05, 19.033], [9.701, 0.718, 22.578], [4.441, 2.352, 19.016], [7.172, 7.717, 22.377], [2.824, 0.905, 18.603], [1.972, 9.469, 24.336], [4.701, 1.789, 16.969], [7.223, 5.972, 24.337], [2.176, 5.56, 16.357], [0.573, 2.557, 20.498], [7.1, 4.197, 20.31], [6.113, 5.767, 17.572], [8.397, 2.511, 20.722], [1.583, 7.845, 20.251], [1.912, 4.227, 20.137], [3.338, 5.973, 22.863], [5.924, 0.72, 23.965], [4.78, 9.47, 24.39], [7.219, 2.469, 24.335], [4.384, 6.203, 18.826], [9.417, 9.496, 18.876], [10.032, 5.968, 24.388], [1.921, 4.22, 22.38], [5.849, 9.682, 16.622], [8.588, 2.467, 22.864], [8.589, 5.968, 22.862], [4.778, 2.473, 24.391], [0.354, 9.513, 20.542], [3.093, 2.437, 20.667], [8.92, 2.65, 16.692], [9.699, 4.216, 22.579], [8.643, 4.373, 18.839], [3.339, 2.472, 22.863], [7.171, 0.719, 22.378], [4.343, 7.354, 16.827], [5.924, 4.221, 23.966], [9.732, 2.587, 18.994], [7.169, 4.222, 22.38], [2.881, 7.611, 18.729], [1.921, 0.722, 22.378], [9.7, 7.719, 22.576], [7.141, 7.466, 20.289], [5.834, 5.78, 20.211], [0.748, 5.952, 19.874], [6.996, 0.952, 20.36], [0.778, 3.823, 18.319], [4.45, 7.722, 22.576], [10.031, 9.468, 24.39], [1.616, 0.706, 20.269], [8.281, 5.913, 20.838], [2.903, 7.155, 15.521], [8.0, 9.473, 20.564], [2.751, 1.211, 14.229], [0.5, 9.805, 14.266], [6.902, 1.128, 16.787], [4.065, 9.515, 18.069], [4.175, 6.334, 14.217], [0.945, 0.864, 16.288], [0.411, 8.182, 18.414], [0.818, 0.836, 12.613], [8.355, 7.597, 18.682], [10.43, 2.068, 14.193], [9.721, 4.277, 12.604], [3.152, 5.952, 20.695], [3.246, 9.363, 15.384], [0.155, 6.009, 17.624], [7.385, 9.442, 13.091], [8.695, 3.363, 14.373], [6.407, 3.134, 18.442], [6.092, 4.994, 13.086], [7.059, 7.808, 16.732], [3.989, 3.59, 15.272], [6.672, 3.448, 15.57], [8.574, 9.637, 16.957]]}, "run_times": ["melt and quench of 2 cells with the learned potential PET-MAD, 64 runs (166 atoms): 2,287 to 4,981 s each on 4 vCPUs (AMD EPYC, Intel Xeon).", "r²SCAN relaxation, 128 runs (166 atoms): 161 to 1,592 s each on 16 vCPUs (AMD EPYC, Intel Xeon).", "HSE06 single point, 4 runs (166 atoms): 442 to 631 s each on 16 vCPUs (AMD EPYC)."]}